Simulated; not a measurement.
{"formula": "MoAl5", "space_group": "R-3c", "property": "relaxed structure and formation energy", "method": {"name": "r²SCAN", "program": "dft", "known_error": "On alloys and other crystals with few anions or none in our tests, it missed measured formation enthalpies by 0.05 eV per atom and volumes by 1.5% on average."}, "notes": ["A learned potential took the relaxation's first steps, and DFT finished it. No distortion of lower symmetry was looked for, except any that an order of spins or orbitals brings, so the crystal may be unstable against one.", "The hull is built from a list of measured and predicted phases of these elements, in the same method. Most of those were relaxed by a learned potential and then loosely by DFT, which in a few left the potential's cell as it was.", "In our tests the cohesive energies of 22 transition metals missed by 0.4 eV per atom on average, and a compound carries its elements' errors in proportion.", "The states at the Fermi level are averaged over about 0.1 eV.", "A label such as Al1 counts that element's sites, in the structure's order.", "The formation energy is relative to bcc Mo and fcc Al.", "A real form can lie above another if it is made at high pressure or temperature. DFT can also misrank two forms, as r²SCAN puts rutile above anatase, and hcp Co above bcc."], "structure": {"cell": {"a": 4.904, "c": 26.195}, "sites": [["Mo", "6b", 0, 0, 0], ["Al", "12c", 0, 0, 0.169], ["Al", "18e", 0.344, 0, 0.25]], "relaxed_in": "r²SCAN", "before_relaxation": {"source": "a measured one from the Crystallography Open Database", "space_group": "R-3c", "cell": {"a": 4.951, "c": 26.23}, "sites": [["Mo", "6b", 0, 0, 0], ["Al", "12c", 0, 0, 0.167], ["Al", "18e", 0.333, 0, 0.25]]}}, "values": {"formation_energy_eV_per_atom": -0.259, "energy_above_hull_meV_per_atom": 8, "cohesive_energy_eV_per_atom": 4.19, "band_gap_eV": 0.0, "states_at_fermi_level_per_eV_per_atom": 0.23, "unenhanced_sommerfeld_coefficient_mJ_per_K2_per_mol_of_atoms": 0.54, "density_g_per_cm3": 4.22, "volume_Å3_per_atom": 15.16, "magnetic_order": "none", "dimensions_of_bonding": 3, "is_polar": false, "nearest_neighbours_Å": {"Al–Al": 2.71, "Mo–Al": 2.71}, "neighbours": {"Mo": "12 Al (6 at 2.71 and 6 at 2.83 Å) [cuboctahedron]", "Al1": "9 Al (3 at 2.71, 3 at 2.76 and 3 at 2.83 Å) and 3 Mo at 2.83 Å [cuboctahedron]", "Al2": "10 Al at 2.71 to 2.92 Å and 2 Mo at 2.71 Å [anticuboctahedron]"}, "lowest_mixture_of_other_formulas": [{"formula": "Mo5Al22", "space_group": "Fdd2", "share_of_atoms": 0.9, "formation_energy_eV_per_atom": -0.279, "structure_is_from": "the Materials Project"}, {"formula": "Al", "share_of_atoms": 0.1}], "energy_above_that_mixture_meV_per_atom": -8}, "measured": ["Measured at an unlisted temperature: a = 4.951 Å and c = 26.230 Å (Metallurgical Transactions A: Physical Metallurgy and Materials Science 22, 1729, 1991; COD 1522873). The relaxed volume is 2.0% smaller. In the measured cell, the relaxed fractional coordinates put every atom within 0.06 Å of its measured place.", "Measured on MoAl5 (phase not stated): density 3.981 g/cm³ (X-ray).", "Measured: volume 15.47 Å³/atom (diffraction)."], "notes_on_the_results": {"notes": ["The crystal lies 8 meV per atom above another structure of this formula, a measured one (COD 1522874) in space group P6_322. That structure has a formation energy of −0.266 eV per atom and 15.1 Å³ per atom, and is listed with 12 atoms in its primitive cell. On its own mesh of k-points, that structure's gap is zero in r²SCAN.", "The relaxed crystal is itself among the listed phases, one from the Materials Project, and the Materials Project or the COD lists a sample in its space group.", "No lower state came from starting with parallel or opposed spins."]}, "run_times": {"relaxation_and_ground_state": ["r²SCAN single point, 6 runs (12 atoms): from 3 s (256 k-points, light settings) to 11 s (196 k-points, spin-polarised, light settings) on 4 vCPUs, summing to 48 s.", "r²SCAN single point, 4 runs (spin-polarised, light settings): from 17 s (24 atoms, 98 k-points) to 28 s (24 atoms, 128 k-points) on 16 vCPUs, summing to 94 s.", "r²SCAN relaxation (12 atoms, 256 k-points, 4 steps): 5 s on 16 vCPUs (AMD EPYC).", "r²SCAN single point with band energies (12 atoms, 256 k-points, bands at 150 k-points): 3 s on 16 vCPUs (AMD EPYC).", "Together these used 30 vCPU-minutes."]}}